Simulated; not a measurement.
{"formula": "MgAg4Al2", "space_group": "R-3m", "property": "relaxed structure and formation energy", "method": {"name": "r²SCAN", "program": "dft", "known_error": "On alloys and other crystals with few anions or none in our tests, it missed measured formation enthalpies by 0.05 eV per atom and volumes by 1.5% on average. Its competing phases and elements may have used any of our builds. Put on one zero, their energies agreed within 0.13 meV per atom in nine of ten, but about one magnetic run in fifty ended in another state."}, "notes": ["The hull is built from a list of measured and predicted phases of these elements, in the same method. Most of those were relaxed by a learned potential and then loosely by DFT, which in a few left the potential's cell as it was.", "In our tests the cohesive energies of 22 transition metals missed by 0.4 eV per atom on average, and a compound carries its elements' errors in proportion.", "The states at the Fermi level are averaged over about 0.1 eV.", "A label such as Ag1 counts that element's sites, in the structure's order.", "The formation energy is relative to hcp Mg, fcc Ag and fcc Al.", "Our list of phases has no other structure of this formula, so none was compared."], "values": {"formation_energy_eV_per_atom": -0.042, "energy_above_hull_meV_per_atom": 73, "cohesive_energy_eV_per_atom": 2.95, "band_gap_eV": 0.0, "states_at_fermi_level_per_eV_per_atom": 0.26, "unenhanced_sommerfeld_coefficient_mJ_per_K2_per_mol_of_atoms": 0.61, "density_g_per_cm3": 6.85, "volume_Å3_per_atom": 17.66, "magnetic_order": "none", "dimensions_of_bonding": 3, "is_polar": false, "nearest_neighbours_Å": {"Ag–Al": 2.62, "Mg–Ag": 2.76}, "neighbours": {"Mg": "8 Ag (2 at 2.76 and 6 at 2.92 Å) and 6 Al at 3.06 Å", "Ag1": "4 Al (1 at 2.64 and 3 at 2.85 Å), 1 Mg at 2.76 Å and 6 Ag (3 at 2.98 and 3 at 3.00 Å)", "Ag2": "4 Al (3 at 2.62 and 1 at 2.91 Å), 3 Mg at 2.92 Å and 3 Ag at 2.98 Å", "Al": "8 Ag at 2.62 to 2.91 Å and 3 Mg at 3.06 Å"}, "lowest_mixture_of_other_formulas": [{"formula": "MgAg2Al", "space_group": "Fm-3m", "share_of_atoms": 0.571, "formation_energy_eV_per_atom": -0.158, "structure_is_from": "the Materials Project"}, {"formula": "Ag3Al", "space_group": "R3", "share_of_atoms": 0.286, "formation_energy_eV_per_atom": -0.064, "structure_is_from": "the Materials Project"}, {"formula": "AgAl", "space_group": "Pmmn", "share_of_atoms": 0.143, "formation_energy_eV_per_atom": -0.043, "structure_is_from": "Alexandria"}], "energy_above_that_mixture_meV_per_atom": 73}, "structure": {"cell": {"a": 4.514, "c": 21.009}, "sites": [["Mg", "3a", 0, 0, 0], ["Ag", "6c", 0, 0, 0.1314], ["Ag", "6c", 0, 0, 0.3958], ["Al", "6c", 0, 0, 0.2573]], "relaxed_in": "r²SCAN", "before_relaxation": {"source": "a calculated one from the Alexandria database", "space_group": "R-3m", "cell": {"a": 4.523, "c": 21.698}, "sites": [["Mg", "3a", 0, 0, 0], ["Ag", "6c", 0, 0, 0.1298], ["Ag", "6c", 0, 0, 0.386], ["Al", "6c", 0, 0, 0.252]]}}, "notes_on_the_results": {"notes": ["DFT reaches this structure both by itself and after a learned potential has taken the relaxation's first steps. No distortion of lower symmetry was looked for, except any that an order of spins or orbitals brings, so the crystal may be unstable against one.", "No lower state came from starting with parallel spins."]}, "run_times": {"relaxation_and_ground_state": ["The learned potential PET-MAD, first guess at the structure, which DFT may not use (7 atoms): 13 s on 4 vCPUs (AMD EPYC).", "r²SCAN single point, 6 runs (7 atoms): from 6 s (256 k-points, light settings) to 13 s (256 k-points, spin-polarised, light settings) on 4 vCPUs (AMD EPYC), summing to 59 s.", "r²SCAN relaxation, 2 runs (7 atoms): 10 s (108 k-points, 5 steps) and 18 s (320 k-points, 7 steps) on 4 vCPUs (AMD EPYC).", "r²SCAN relaxation (7 atoms, 864 k-points, 5 steps): 11 s on 16 vCPUs (AMD EPYC).", "r²SCAN single point with band energies (7 atoms, 392 k-points, bands at 213 k-points): 18 s on 4 vCPUs (AMD EPYC).", "Together these used 11 vCPU-minutes."]}}